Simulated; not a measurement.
{"formula": "Hf2Ni9Ge", "space_group": "P4/mmm", "property": "electric field gradients and quadrupole couplings", "method": {"name": "r²SCAN", "program": "our DFT code", "known_error": "In our tests on 74 crystals, 83 quadrupole couplings of various elements lay typically 10% from the measured ones, and within 25% four times in five, though small ones can be far off."}, "notes": ["The gradients are for atoms at rest. Vzz is the tensor's principal value of largest size. A coupling is the size of eQVzz/h, for the isotope's tabulated quadrupole moment Q (Stone, IAEA, INDC(NDS)-0833, 2021). A site's number counts its element's sites in the structure's order.", "Spin–orbit coupling is left out, which can move the gradients at and beside Hf. In our tests it moved some heavy elements' by next to nothing, and Bi's in Bi₂Se₃ by over half.", "The gradient at Ni1, Ni2, Ni3 and Ni4 is less sure than the known error says. In our repeats of gradients over 0.3 × 10²¹ V/m² that passed our other checks, our DFT code's and VASP's sizes differed by over a quarter at 17 of 48 sites of Ni and 12 of 44 of Ir, against 4% of all others."], "caution": "Some of these results are doubtful; see the notes after them.", "structure": {"cell": {"a": 3.659, "c": 10.811}, "sites": [["Hf", "2g", 0, 0, 0.3282], ["Ni", "1c", 0.5, 0.5, 0], ["Ni", "2e", 0, 0.5, 0.5], ["Ni", "2h", 0.5, 0.5, 0.3266], ["Ni", "4i", 0, 0.5, 0.1551], ["Ge", "1a", 0, 0, 0]], "relaxed_in": "r²SCAN", "starting_structure": "a calculated one from the Alexandria database"}, "values": {"sites": {"Hf": {"Vzz_1e21_V_per_m2": 2.04, "asymmetry": 0.0, "isotope": "177Hf", "quadrupole_coupling_size_MHz": 166, "highest_NQR_line_MHz": 35.6}, "Ni1": {"Vzz_1e21_V_per_m2": -4.72, "asymmetry": 0.0, "isotope": "61Ni", "quadrupole_coupling_size_MHz": 18.5, "highest_NQR_line_MHz": 9.25}, "Ni2": {"Vzz_1e21_V_per_m2": -3.61, "asymmetry": 0.34, "isotope": "61Ni", "quadrupole_coupling_size_MHz": 14.1, "highest_NQR_line_MHz": 7.21}, "Ni3": {"Vzz_1e21_V_per_m2": -4.11, "asymmetry": 0.0, "isotope": "61Ni", "quadrupole_coupling_size_MHz": 16.1, "highest_NQR_line_MHz": 8.05}, "Ni4": {"Vzz_1e21_V_per_m2": -4.05, "asymmetry": 0.44, "isotope": "61Ni", "quadrupole_coupling_size_MHz": 15.9, "highest_NQR_line_MHz": 8.18}, "Ge": {"Vzz_1e21_V_per_m2": 0.39, "asymmetry": 0.0, "Vzz_axis": "along c", "isotope": "73Ge", "quadrupole_coupling_size_MHz": 1.83, "highest_NQR_line_MHz": 0.304}}}, "ground_state": {"method": "r²SCAN", "program": "our DFT code", "energy_above_hull_meV_per_atom": 19, "magnetic_order": "none"}, "notes_on_the_results": {"notes": ["At Ge, a coarser mesh of k-points changes the gradient by 12%.", "By Löwdin's projections, Ge's p orbital along the axis of Vzz holds 1.05 electrons, and the two across it 1.07 each on average. These counts move charge from anions to cations, so they compare only between sites with like neighbours, and to about 0.03 electron. In our tests an imbalance of under 0.2 electron followed the gradient poorly.", "At Hf, Ni1, Ni2, Ni3 and Ni4, a coarser mesh of k-points may change the gradient by up to a quarter, or by 0.04 × 10²¹ V/m² where it is small."]}, "run_times": {"this_property": ["Our DFT code, r²SCAN single point with electric field gradients (12 atoms, 1,296 k-points): 23 s on 16 vCPUs (AMD EPYC).", "Our DFT code, r²SCAN single point with electric field gradients (12 atoms, 588 k-points): 58 s on 4 vCPUs (AMD EPYC).", "Our DFT code, r²SCAN single point (12 atoms, 588 k-points): 67 s on 4 vCPUs (AMD EPYC).", "Together these used 14 vCPU-minutes."]}}